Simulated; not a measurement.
{"formula": "Ti3MnAl3Ge2", "space_group": "P-62m", "property": "relaxed structure and formation energy", "method": {"name": "r²SCAN", "program": "dft", "known_error": "On magnetic metals in our tests, it missed measured formation enthalpies by 0.08 eV per atom and volumes by 2% on average. Its competing phases and elements may have used any of our builds. Put on one zero, their energies agreed within 0.13 meV per atom in nine of ten, but about one magnetic run in fifty ended in another state."}, "notes": ["A learned potential took the relaxation's first steps, and DFT finished it. No distortion of lower symmetry was looked for, except any that an order of spins or orbitals brings, so the crystal may be unstable against one.", "The hull is built from a list of measured and predicted phases of these elements, in the same method. Most of those were relaxed by a learned potential and then loosely by DFT, which in a few left the potential's cell as it was.", "In our tests the cohesive energies of 22 transition metals missed by 0.4 eV per atom on average, and a compound carries its elements' errors in proportion.", "The states at the Fermi level are averaged over about 0.1 eV.", "Our list of phases has no other structure of this formula, so none was compared.", "r²SCAN can give a metal moments that are too large, or that the real one lacks, and can choose the wrong order."], "structure": {"cell": {"a": 6.456, "c": 3.858}, "sites": [["Ti", "3f", 0.4006, 0, 0], ["Mn", "1a", 0, 0, 0], ["Al", "3g", 0.7617, 0, 0.5], ["Ge", "2d", "1/3", "2/3", 0.5]], "relaxed_in": "r²SCAN", "before_relaxation": {"source": "a calculated one from the Alexandria database", "space_group": "P-62m", "cell": {"a": 6.481, "c": 3.845}, "sites": [["Ti", "3f", 0.3926, 0, 0], ["Mn", "1a", 0, 0, 0], ["Al", "3g", 0.763, 0, 0.5], ["Ge", "2d", "1/3", "2/3", 0.5]]}}, "values": {"formation_energy_eV_per_atom": -0.429, "energy_above_hull_meV_per_atom": 121, "cohesive_energy_eV_per_atom": 4.41, "band_gap_eV": 0.0, "states_at_fermi_level_per_eV_per_atom": 0.34, "unenhanced_sommerfeld_coefficient_mJ_per_K2_per_mol_of_atoms": 0.8, "density_g_per_cm3": 5.07, "volume_Å3_per_atom": 15.47, "magnetic_order": "antiferromagnetic", "kind_of_order_is_decided_in_this_method": true, "net_moment_μB_per_formula_unit": 0.0, "dimensions_of_bonding": 3, "is_polar": false, "nearest_neighbours_Å": {"Mn–Al": 2.47, "Al–Ge": 2.52, "Ti–Mn": 2.59}, "neighbours": {"Ti": "1 Mn at 2.59 Å, 4 Ge at 2.76 Å, 6 Al (4 at 2.97 and 2 at 3.03 Å) and 4 Ti at 3.41 Å", "Mn": "6 Al at 2.47 Å and 3 Ti at 2.59 Å", "Al": "2 Mn at 2.47 Å, 2 Ge at 2.52 Å, 2 Al at 2.66 Å and 6 Ti (4 at 2.97 and 2 at 3.03 Å)", "Ge": "3 Al at 2.52 Å and 6 Ti at 2.76 Å"}, "shortest_distances_of_other_pairs_Å": {"Ge–Ge": 3.73, "Mn–Mn": 3.86}, "lowest_mixture_of_other_formulas": [{"formula": "TiMn2Al5", "space_group": "I4/mmm", "share_of_atoms": 0.444, "formation_energy_eV_per_atom": -0.39, "structure_is_from": "OQMD"}, {"formula": "Ti5Ge4", "space_group": "Pnma", "share_of_atoms": 0.44, "formation_energy_eV_per_atom": -0.737, "structure_is_from": "the Materials Project"}, {"formula": "TiAl3", "space_group": "I4/mmm", "share_of_atoms": 0.062, "formation_energy_eV_per_atom": -0.44}, {"formula": "Ti2AlGe3", "space_group": "Amm2", "share_of_atoms": 0.053, "formation_energy_eV_per_atom": -0.473, "structure_is_from": "the Materials Project"}], "energy_above_that_mixture_meV_per_atom": 121}, "notes_on_the_results": {"notes": ["The formation energy is relative to ω-Ti (lower in r²SCAN than its usual form), antiferromagnetic δ-Mn (lower in r²SCAN than its usual form), fcc Al and diamond Ge."]}, "run_times": {"relaxation_and_ground_state": ["The learned potential PET-OMat, first guess at the structure, which DFT may not use (9 atoms): 10 s on 4 vCPUs (AMD EPYC).", "r²SCAN single point, 4 runs (9 atoms, spin-polarised): from 46 s (96 k-points) to 3.3 min (270 k-points, light settings) on 4 vCPUs, summing to 6.5 min.", "r²SCAN relaxation, 4 runs (spin-polarised): from 19 s (9 atoms, 360 k-points, 7 steps) to 29 s (18 atoms, 180 k-points, 7 steps) on 16 vCPUs (AMD EPYC), summing to 89 s.", "r²SCAN single point, 14 runs: from 9 s (9 atoms, 324 k-points, light settings) to 59 s (9 atoms, 896 k-points, spin-polarised) on 4 vCPUs, summing to 7.2 min.", "r²SCAN single point, 7 runs (18 atoms, spin-polarised): from 13 s (180 k-points, light settings) to 22 s (448 k-points) on 16 vCPUs (AMD EPYC), summing to 2.1 min.", "r²SCAN single point with band energies (18 atoms, 448 k-points, bands at 88 k-points, spin-polarised): 35 s on 16 vCPUs (AMD EPYC).", "Together these used 2.0 vCPU-hours."]}}